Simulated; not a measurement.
{"formula": "LaSi", "space_group": "Pnma", "property": "surface energy and work function", "of": {"face": "(2 1 0)", "termination": "Si, with La at 0.22 Å beneath it as cut"}, "method": {"name": "r²SCAN on a slab", "program": "dft", "known_error": "In our r²SCAN tests on four faces of Fe and Ni, work functions were 0.25 to 1.0 eV too low, and Fe's mean surface energy matched measurement; other magnets' are untested."}, "notes": ["The slab was started in the crystal's magnetic order, and no other was tried at the face.", "The surface stress is rough: in our test on one face of a metal, it went from 0.8 to 1.9 N/m with the mesh and the thickness.", "The cut breaks 16.9 La–Si (3.16 to 3.28 Å), 14.1 La–La (3.83 to 4.03 Å) and 2.8 Si–Si (2.50 Å) bonds per nm², for the two new faces together.", "The slab is bare and stoichiometric. A learned potential (PET-OMat) chose its cut and starting positions, from which r²SCAN relaxed it. A reconstruction may have been missed, and no other thickness was tried."], "caution": "Some of these results are doubtful; see the notes after them.", "structure": {"cell": {"a": 8.463, "b": 4.026, "c": 6.082}, "sites": [["La", "4c", 0.18, 0.25, 0.1142], ["Si", "4c", 0.0316, 0.25, 0.6138]], "relaxed_in": "r²SCAN", "starting_structure": "a measured one from the Crystallography Open Database", "slab": {"atoms": 32, "thickness_A": 11.7, "surface_cell": {"a": 6.08, "b": 11.68, "gamma": 90.0}}}, "values": {"surface_energy_J_per_m2": 0.89, "work_function_eV": 3.08, "tensile_surface_stress_averaged_over_directions_N_per_m": 1.1, "outer_atoms_move_out_from_slab_middle_A": {"Si": -0.16}}, "ground_state": {"method": "r²SCAN", "program": "dft", "energy_above_hull_meV_per_atom": 0, "magnetic_order": "antiferromagnetic"}, "notes_on_the_results": {"notes": ["The final run, on a finer mesh than the relaxation's, leaves forces of up to 0.09 eV/Å, so the moves are rough.", "The remaining notes are on the crystal's structure and ground state.", "DFT often gives a metal weak moments that the real one lacks, so this one's may not be real."]}, "run_times": {"this_property": ["The learned potential PET-OMat, first guess at the structure, which DFT may not use (8 atoms): 9 s on 4 vCPUs (AMD EPYC).", "The learned potential PET-OMat, screening and relaxations of candidate slabs, 3 runs (at most 96 atoms): from 28 s (1 face) to 2.0 min (13 faces) on 16 vCPUs (AMD EPYC), summing to 3.0 min.", "r²SCAN relaxation in a fixed cell, 3 runs (spin-polarised, cell with vacuum, 5 steps): from 81 s (16 atoms, 54 k-points) to 3.0 min (32 atoms, 24 k-points) on 16 vCPUs (AMD EPYC), summing to 6.0 min.", "r²SCAN single point, 6 runs (spin-polarised): from 49 s (8 atoms, 1,078 k-points) to 4.6 min (32 atoms, 45 k-points, cell with vacuum) on 16 vCPUs (AMD EPYC), summing to 10 min.", "Together these used 5.2 vCPU-hours.", "These runs were for 3 cuts of its faces together."]}}